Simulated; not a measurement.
{"formula": "Pd3PtAu2", "space_group": "Cmmm", "property": "band gap", "method": {"name": "HSE06, without phonons or spin–orbit coupling", "program": "dft", "known_error": "In our tests HSE06 closed several narrow gaps, of up to 0.3 eV, and an optical one of 0.75 eV. A zero can also be false where the real crystal has a lower symmetry."}, "caution": "The crystal's structure or ground state is in some doubt; see the notes after the results.", "values": {"band_gap_eV": 0.0, "band_gap_with_spin_orbit_eV": null}, "structure": {"cell": {"a": 4.073, "b": 12.057, "c": 3.861}, "sites": [["Pd", "2a", 0, 0, 0], ["Pd", "4i", 0, 0.3368, 0], ["Pt", "2c", 0.5, 0, 0.5], ["Au", "4j", 0, 0.1667, 0.5]], "relaxed_in": "r²SCAN", "starting_structure": "a calculated one from the Alexandria database"}, "ground_state": {"method": "r²SCAN", "program": "dft", "energy_above_hull_meV_per_atom": 44, "band_gap_eV": 0.0, "band_gap_with_spin_orbit_eV": 0.0, "magnetic_order": "none"}, "notes_on_the_results": {"notes": ["HSE06 with spin–orbit coupling wasn't run, since so plain a metal would have no gap with it either.", "The remaining notes are on the crystal's structure and ground state.", "Another structure of this formula, one from Alexandria in space group P4/mmm, lies 20 meV per atom below the crystal."]}, "run_times": {"this_property": ["HSE06 single point with band energies (6 atoms, 192 k-points, bands at 7 k-points): 27 s on 16 vCPUs (Intel Xeon)."]}}